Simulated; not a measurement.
{"formula": "ZnNi4O5", "space_group": "Immm", "property": "phonon spectrum", "method": {"name": "harmonic phonons by finite displacements in r²SCAN+U", "program": "The DFT code for the forces and phonopy 4.13 for the interpolation, with our own scripts for the force constants and sums", "known_error": "In our tests of r²SCAN on magnetic insulators, mostly with a U, the highest optical frequency at Γ, without any longitudinal shift, was typically 1% from the measured one and at worst 35% (17 crystals), and the entropy, which lacks the spins' part, up to 22% too low (4)."}, "notes": ["The force constants are from frozen waves at 14 distinct wavevectors, on a superlattice that is at least 10 Å across. One 10.5 Å across wasn't run, since it might have passed our limits on one calculation's memory, time or number of runs.", "Its magnetic state has less symmetry than its space group, as has any distortion that comes with it, which can split modes, and where it makes two kinds of one named point, the softer is listed.", "The LO–TO splitting is from Born charges and ε∞ found by perturbation theory with PBEsol+U, on the crystal as relaxed in PBEsol+U, with a U of 6.2 eV on Ni, so the longitudinal modes and the highest frequency are less sure than the rest.", "The optical frequencies at Γ are without the shift of the longitudinal modes.", "The sums over the modes are given whether or not the crystal survives to each temperature, and leave out anharmonicity, thermal expansion and the spins' part.", "An instability between the calculated wavevectors could be missed, as could a weak one to a uniform strain.", "The Debye temperature is that of a Debye spectrum with the same mean frequency, and can lie far from the usual one, which rests on the sound waves.", "Wavevectors q are in the reciprocal axes of the conventional cell.", "The remaining notes are on the crystal's structure and ground state.", "In our tests on oxides of divalent Mn or Ni, the gap in r²SCAN with a U was mostly too narrow, by up to 1.8 eV.", "r²SCAN+U can choose the wrong magnetic order, or give one to a crystal that really has none."], "values": {"has_imaginary_modes": false, "highest_frequency_cm-1": 570, "optical_frequencies_at_gamma_cm-1": [139, 148, 162, 168, 185, 192, 204, 226, 235, 253, 254, 258, 328, 329, 359, 371, 378, 390, 392, 396, 402, 449, 455, 457, 468, 531, 538], "highest_longitudinal_frequency_at_gamma_cm-1": 565, "frequencies_at_zone_boundary_cm-1": {"q = (0, 0, 1)": [80, 83, 85, 92, 149, 149, 156, 173, 192, 197, 206, 223, 259, 268, 279, 337, 340, 359, 369, 375, 381, 410, 419, 426, 428, 477, 499, 500, 558, 565], "q = (0, 1/2, 1/2)": [118, 132, 139, 146, 159, 171, 172, 188, 191, 197, 244, 244, 283, 288, 305, 316, 322, 343, 346, 349, 354, 368, 377, 383, 389, 517, 520, 539, 542, 548], "q = (1/2, 0, 1/2)": [150, 150, 174, 180, 186, 189, 192, 194, 194, 199, 245, 261, 273, 280, 281, 336, 349, 397, 405, 407, 409, 411, 417, 417, 426, 472, 482, 482, 511, 516], "q = (1/2, 1/2, 0)": [159, 177, 181, 205, 207, 212, 213, 220, 224, 228, 247, 258, 297, 302, 308, 316, 326, 345, 356, 362, 380, 404, 406, 427, 434, 471, 475, 524, 526, 545]}, "dispersion_cm-1": {"(ζ, 0, 0)": {"ζ = 0": [0, 0, 0, 145, 148, 162, 168, 186, 192, 204, 226, 235, 253, 254, 258, 329, 336, 359, 371, 390, 391, 396, 402, 449, 455, 457, 468, 531, 538, 565], "ζ = 1/2": [150, 150, 174, 180, 186, 189, 190, 194, 198, 198, 245, 262, 274, 277, 283, 328, 364, 384, 405, 406, 412, 412, 418, 418, 426, 471, 475, 495, 503, 519], "ζ = 1": [80, 83, 85, 92, 149, 149, 156, 173, 192, 197, 206, 223, 259, 268, 279, 337, 340, 359, 369, 375, 381, 410, 419, 426, 428, 477, 499, 500, 558, 565]}, "(0, ζ, 0)": {"ζ = 0": [0, 0, 0, 139, 149, 162, 168, 185, 192, 204, 226, 237, 253, 254, 258, 328, 329, 360, 378, 390, 392, 394, 402, 449, 455, 457, 467, 531, 538, 563], "ζ = 1/2": [118, 126, 143, 151, 162, 163, 180, 184, 193, 194, 238, 256, 264, 305, 309, 314, 319, 336, 341, 358, 358, 361, 379, 382, 391, 509, 530, 537, 541, 548], "ζ = 1": [80, 83, 85, 92, 149, 149, 156, 173, 192, 197, 206, 223, 259, 268, 279, 337, 340, 359, 369, 375, 381, 410, 419, 426, 428, 477, 499, 500, 558, 565]}, "(0, 0, ζ)": {"ζ = 0": [0, 0, 0, 139, 148, 162, 168, 185, 192, 207, 226, 235, 253, 255, 258, 328, 329, 369, 378, 390, 392, 396, 402, 449, 455, 457, 468, 529, 538, 562], "ζ = 1/2": [41, 45, 78, 120, 125, 159, 183, 185, 190, 200, 210, 230, 251, 259, 276, 329, 336, 369, 371, 380, 383, 409, 414, 423, 445, 473, 479, 517, 550, 570], "ζ = 1": [80, 83, 85, 92, 149, 149, 156, 173, 192, 197, 206, 223, 259, 268, 279, 337, 340, 359, 369, 375, 381, 410, 419, 426, 428, 477, 499, 500, 558, 565]}}, "density_of_states": {"bin_width_cm-1": 40, "percent_of_modes": [0, 1, 2, 7, 15, 11, 10, 5, 9, 14, 9, 3, 7, 7, 0]}, "mean_frequency_cm-1": 314, "mean_frequency_by_element_cm-1": {"Zn": 183, "Ni": 229, "O": 408}, "debye_temperature_of_the_mean_frequency_K": 602, "widest_gap_cm-1": 0, "zero_point_energy_meV_per_atom": 58.4, "vibrational_free_energy_meV_per_atom": {"50 K": 58, "100 K": 57, "200 K": 49, "298 K": 33, "600 K": -54, "1000 K": -227}, "vibrational_entropy_J_per_K_mol_atoms": {"50 K": 0.6, "100 K": 3.6, "200 K": 12.0, "298 K": 19.4, "600 K": 35.0, "1000 K": 47.3}, "isochoric_heat_capacity_J_per_K_mol_atoms": {"50 K": 1.8, "100 K": 7.7, "200 K": 16.5, "298 K": 20.3, "600 K": 23.6, "1000 K": 24.5}, "isochoric_specific_heat_at_298_K_J_per_g_K": 0.535, "mean_on_site_force_constant_N_per_m": {"Zn": 146, "Ni": 202, "O": 165}, "rms_displacement_along_one_axis_at_298_K_Å": {"Zn": 0.069, "Ni": 0.061, "O": 0.07}, "rms_displacement_along_one_axis_at_0_K_Å": {"Zn": 0.04, "Ni": 0.037, "O": 0.053}, "rms_displacement_by_axis_at_298_K_Å": {"Zn": {"a": 0.07, "b": 0.067, "c": 0.07}, "Ni": {"a": 0.06, "b": 0.061, "c": 0.061}, "O": {"a": 0.07, "b": 0.07, "c": 0.07}}}, "structure": {"cell": {"a": 2.974, "b": 4.195, "c": 14.848}, "sites": [["Zn", "2a", 0, 0, 0], ["Ni", "4i", 0, 0, 0.2008], ["Ni", "4i", 0, 0, 0.3994], ["O", "2d", 0.5, 0, 0.5], ["O", "4j", 0.5, 0, 0.102], ["O", "4j", 0.5, 0, 0.3003]], "relaxed_in": "r²SCAN+U (U = 2.4 eV on Ni)", "starting_structure": "a calculated one from the Materials Project"}, "ground_state": {"method": "r²SCAN+U", "program": "dft", "energy_above_hull_meV_per_atom": 24, "magnetic_order": "antiferromagnetic"}, "notes_on_the_results": {"notes": ["The zone's boundary is listed only where a wave doubles the cell. The softest mode there has 43% of its kinetic energy on Ni, 39% on Zn and 18% on O, and moves the atoms mostly along b. Zn moves furthest.", "The spectrum has no gap wider than 6 cm⁻¹.", "The forces are those of its calculated antiferromagnetic order at 0 K.", "The dispersion's lines are in the reciprocal axes of the conventional cell, and run from Γ up to the wave that doubles the primitive cell. At ζ = 0 the longitudinal modes have their shift for that direction. The moments make some equivalent directions unlike. Each line is only one of those, and its indices don't say which."]}, "run_times": {"this_property": ["r²SCAN+U single point, 186 runs (spin-polarised): from 27 s (20 atoms, 128 k-points) to 7.1 min (80 atoms, 32 k-points) on 16 vCPUs, summing to 9.0 h.", "PBEsol+U single point (20 atoms, 60 k-points, spin-polarised): 19 s on 4 vCPUs (AMD EPYC).", "PBEsol+U single point (20 atoms, 225 k-points, spin-polarised): 15 s on 16 vCPUs (AMD EPYC).", "PBEsol+U relaxation (20 atoms, 60 k-points, spin-polarised, 5 steps): 10 s on 16 vCPUs (AMD EPYC).", "PBEsol+U single point with band energies, 2 runs (20 atoms, 225 k-points, spin-polarised): 14 s (bands at 10 k-points) and 41 s (bands at 114 k-points) on 16 vCPUs.", "PBEsol+U DFPT permittivity and Born charges with their ground state (20 atoms, 96 k-points, spin-polarised): 24 min on 32 vCPUs (Intel Xeon).", "phonopy, phonon spectrum and thermal properties from given force constants (10 atoms): 4 s on 4 vCPUs (Intel Xeon).", "phonopy, phonon density of states from given force constants (10 atoms): 3 s on 4 vCPUs (Intel Xeon).", "phonopy, phonon dispersion from given force constants (10 atoms): 1 s on 4 vCPUs (Intel Xeon).", "Together these used 157 vCPU-hours."]}}